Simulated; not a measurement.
{"formula": "CsSmZnTe3", "space_group": "Cmcm", "property": "infrared spectrum", "method": {"name": "r²SCAN+rVV10, from the harmonic vibrations at Γ and the Born charges, with the response to a field in r²SCAN", "program": "our DFT code", "known_error": "In our tests of r²SCAN on 200 measured infrared and Raman lines of 41 crystals, half of the frequencies were within 1.6% and nine in ten within 7%, soft ones worst, but no intensity was compared with a measurement; none of those tests used our PAW files with 4f in the core."}, "notes": ["By symmetry, the optical modes are 5Ag + 4B1g + B2g + 5B3g, seen in Raman spectra alone; 6B1u + 6B2u + 4B3u, seen in infrared spectra alone; and 2Au, seen in neither.", "Only a few kinds of bond are examined in naming a mode's motion, so it may also stretch others.", "The lines are at their harmonic, transverse frequencies. Stability away from Γ wasn't calculated. Intensities are areas, averaged over directions and for a mole of the formula as it's written. A relative one has the largest as 100, and is null where symmetry forbids the line. Brackets give the direction of the field that is absorbed. Only the main shares of the kinetic energy are given.", "The values leave out spin–orbit coupling.", "The remaining notes are on the crystal's structure and ground state.", "Sm is calculated as trivalent, with its 4f electrons held in the core, so their moment and levels are left out. Its PAW file is pslibrary's, regenerated with an added f projector that was set by agreement with VASP.", "Sm's empty 4f level may really lie below the conduction band, and narrow the gap.", "The gap in r²SCAN+rVV10 is typically 20 to 30% too narrow, by our tests.", "With spin–orbit coupling a gap in r²SCAN+rVV10 is usually too narrow, so it needn't be nearer the real one than the gap without.", "The ground state's values with spin–orbit coupling are our DFT code's without it, plus the changes that VASP finds in r²SCAN, since our DFT code can't add it with our PAW files that hold 4f electrons in the core."], "caution": "The crystal's structure or ground state is in some doubt; see the notes after the results.", "structure": {"cell": {"a": 4.433, "b": 16.716, "c": 11.788}, "sites": [["Cs", "4c", 0, 0.2567, 0.25], ["Sm", "4a", 0, 0, 0], ["Zn", "4c", 0, 0.5404, 0.25], ["Te", "4c", 0, 0.9417, 0.25], ["Te", "8f", 0, 0.3749, 0.5609]], "relaxed_in": "r²SCAN+rVV10", "starting_structure": "a measured one from the Crystallography Open Database"}, "values": {"infrared_active_lines": 16, "strongest_line_cm-1": 104, "its_intensity_km_per_mol": 251, "total_intensity_km_per_mol": 856, "highest_polar_longitudinal_frequency_cm-1": 194, "lines": [{"frequency_cm-1": 25, "symmetry": "B1u (∥ c)", "relative_intensity": 0, "raman_active": false, "kinetic_energy": "Te 41%, Sm 29%, Cs 29%"}, {"frequency_cm-1": 39, "symmetry": "Au", "relative_intensity": null, "raman_active": false, "kinetic_energy": "Te 53%, Sm 47%"}, {"frequency_cm-1": 42, "symmetry": "B1g", "relative_intensity": null, "raman_active": true, "kinetic_energy": "Cs 54%, Te 31%"}, {"frequency_cm-1": 44, "symmetry": "Ag", "relative_intensity": null, "raman_active": true, "kinetic_energy": "Te 48%, Cs 31%, Zn 21%"}, {"frequency_cm-1": 46, "symmetry": "B3g", "relative_intensity": null, "raman_active": true, "kinetic_energy": "Cs 93%"}, {"frequency_cm-1": 55, "symmetry": "B3u (∥ a)", "relative_intensity": 0, "raman_active": false, "kinetic_energy": "Cs 38%, Sm 29%, Te 26%"}, {"frequency_cm-1": 59, "symmetry": "B1u (∥ c)", "relative_intensity": 2, "raman_active": false, "kinetic_energy": "Cs 51%, Te 27%, Sm 21%"}, {"frequency_cm-1": 60, "symmetry": "B3u (∥ a)", "relative_intensity": 1, "raman_active": false, "kinetic_energy": "Cs 43%, Te 30%, Zn 26%"}, {"frequency_cm-1": 61, "symmetry": "B3g", "relative_intensity": null, "raman_active": true, "kinetic_energy": "Te 71%, Zn 26%"}, {"frequency_cm-1": 61, "symmetry": "B1g", "relative_intensity": null, "raman_active": true, "kinetic_energy": "Cs 43%, Te 30%, Zn 28%"}, {"frequency_cm-1": 61, "symmetry": "B2u (∥ b)", "relative_intensity": 0, "raman_active": false, "kinetic_energy": "Te 62%, Zn 19%, Sm 18%"}, {"frequency_cm-1": 65, "symmetry": "B1u (∥ c)", "relative_intensity": 20, "raman_active": false, "kinetic_energy": "Te 52%, Sm 34%"}, {"frequency_cm-1": 66, "symmetry": "Ag", "relative_intensity": null, "raman_active": true, "kinetic_energy": "Cs 64%, Te 27%"}, {"frequency_cm-1": 70, "symmetry": "B2u (∥ b)", "relative_intensity": 14, "raman_active": false, "kinetic_energy": "Cs 80%"}, {"frequency_cm-1": 93, "symmetry": "B2g", "relative_intensity": null, "raman_active": true, "kinetic_energy": "Te 100%"}, {"frequency_cm-1": 96, "symmetry": "B1g", "relative_intensity": null, "raman_active": true, "kinetic_energy": "Te 96%"}, {"frequency_cm-1": 100, "symmetry": "B2u (∥ b)", "relative_intensity": 0, "raman_active": false, "kinetic_energy": "Sm 60%, Te 23%, Zn 17%"}, {"frequency_cm-1": 104, "symmetry": "Au", "relative_intensity": null, "raman_active": false, "kinetic_energy": "Sm 53%, Te 47%"}, {"frequency_cm-1": 104, "symmetry": "B3u (∥ a)", "relative_intensity": 100, "raman_active": false, "kinetic_energy": "Te 50%, Sm 49%"}, {"frequency_cm-1": 109, "symmetry": "B3g", "relative_intensity": null, "raman_active": true, "kinetic_energy": "Te 95%"}, {"frequency_cm-1": 115, "symmetry": "Ag", "relative_intensity": null, "raman_active": true, "kinetic_energy": "Te 95%"}, {"frequency_cm-1": 115, "symmetry": "B1g", "relative_intensity": null, "raman_active": true, "kinetic_energy": "Zn 57%, Te 43%", "motion": "stretches Zn–Te"}, {"frequency_cm-1": 116, "symmetry": "B3u (∥ a)", "relative_intensity": 42, "raman_active": false, "kinetic_energy": "Zn 57%, Te 42%", "motion": "stretches Zn–Te"}, {"frequency_cm-1": 120, "symmetry": "B2u (∥ b)", "relative_intensity": 1, "raman_active": false, "kinetic_energy": "Te 82%, Sm 15%"}, {"frequency_cm-1": 122, "symmetry": "Ag", "relative_intensity": null, "raman_active": true, "kinetic_energy": "Te 96%"}, {"frequency_cm-1": 126, "symmetry": "B1u (∥ c)", "relative_intensity": 71, "raman_active": false, "kinetic_energy": "Sm 48%, Te 38%"}, {"frequency_cm-1": 138, "symmetry": "B3g", "relative_intensity": null, "raman_active": true, "kinetic_energy": "Te 99%"}, {"frequency_cm-1": 142, "symmetry": "B1u (∥ c)", "relative_intensity": 46, "raman_active": false, "kinetic_energy": "Te 63%, Sm 37%"}, {"frequency_cm-1": 146, "symmetry": "B2u (∥ b)", "relative_intensity": 10, "raman_active": false, "kinetic_energy": "Sm 63%, Te 36%"}, {"frequency_cm-1": 159, "symmetry": "Ag", "relative_intensity": null, "raman_active": true, "kinetic_energy": "Zn 66%, Te 34%", "motion": "stretches Zn–Te"}, {"frequency_cm-1": 181, "symmetry": "B2u (∥ b)", "relative_intensity": 15, "raman_active": false, "kinetic_energy": "Zn 52%, Te 31%, Sm 17%", "motion": "stretches Zn–Te"}, {"frequency_cm-1": 185, "symmetry": "B3g", "relative_intensity": null, "raman_active": true, "kinetic_energy": "Zn 72%, Te 28%", "motion": "stretches Zn–Te"}, {"frequency_cm-1": 186, "symmetry": "B1u (∥ c)", "relative_intensity": 16, "raman_active": false, "kinetic_energy": "Zn 63%, Te 27%", "motion": "stretches Zn–Te"}]}, "ground_state": {"method": "r²SCAN+rVV10", "program": "our DFT code", "energy_above_hull_meV_per_atom": 0, "magnetic_order_without_4f_moments": "none"}, "notes_on_the_results": {"notes": ["The Born charges, as means over directions and each element's atoms, are 1.42 for Cs, 3.73 for Sm, 1.55 for Zn and −2.23 for Te. A line's dipole needn't follow from the mean Born charges, since their principal values run from 1.09 to 1.92 for Cs, from 1.59 to 4.95 for Sm, from 0.74 to 2.00 for Zn and from −3.43 to −1.14 for Te.", "The remaining notes are on the crystal's structure and ground state.", "The ground state's band edges weren't searched for again with spin–orbit coupling, so its gap with that may be too wide."]}, "run_times": {"this_property": ["Our DFT code, r²SCAN+rVV10 finite-difference Γ-point phonons with their ground state (12 atoms, 48 k-points): 7.2 min on 16 vCPUs (AMD EPYC).", "Our DFT code, r²SCAN DFPT permittivity and Born charges with their ground state (12 atoms, 48 k-points, 256-point k-mesh for the field's response in a reduced basis): 5.2 min on 16 vCPUs (AMD EPYC).", "Together these used 3.3 vCPU-hours."]}}